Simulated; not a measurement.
{"formula": "Y4AlTe", "space_group": "Pnma", "property": "magnetic ground state among collinear orders", "method": {"name": "r²SCAN", "program": "dft", "known_error": "On metals with no moment on V to Ni or in an f shell in our tests, it told rightly whether a magnet has a net moment or is an antiferromagnet in 4 of 7, gave moments to 7 of 18 that have no magnetic order, and made weak magnets' moments several times too large. Its competing phases and elements may have used any of our builds. Put on one zero, their energies agreed within 0.13 meV per atom in nine of ten, but about one magnetic run in fifty ended in another state."}, "notes": ["The moments are spins alone, and a site's is that within a sphere whose radius is about 0.4 of its atom's shortest bond.", "A label such as Y1 counts that element's sites, in the structure's order.", "The values with spin–orbit coupling rest on a further run, with no atom moved and the spins started along c. All the others leave it out."], "caution": "Some of these results are doubtful; see the notes after them.", "structure": {"cell": {"a": 7.478, "b": 4.566, "c": 20.548}, "sites": [["Y", "4c", 0.0374, 0.25, 0.0723], ["Y", "4c", 0.08, 0.25, 0.7873], ["Y", "4c", 0.0838, 0.25, 0.3582], ["Y", "4c", 0.1392, 0.25, 0.5295], ["Al", "4c", 0.2265, 0.25, 0.9295], ["Te", "4c", 0.2145, 0.25, 0.2115]], "relaxed_in": "r²SCAN", "starting_structure": "a calculated one from the Alexandria database"}, "values": {"magnetic_order": "ferromagnetic", "kind_of_order_is_decided_in_this_method": false, "net_moment_μB_per_formula_unit": 0.36, "magnetisation_T": 0.024, "site_moments_μB": {"Y1": 0.06, "Y4": 0.05}, "spin_polarisation_at_fermi_level_percent": -27, "with_spin_orbit": {"net_spin_moment_μB_per_formula_unit": 0.27}, "without_it_on_the_same_k_points": {"net_spin_moment_μB_per_formula_unit": 0.27}, "list_of_orders": [{"order": "weak moments", "energy_meV_per_magnetic_atom": -0.6}, {"order": "parallel spins", "energy_meV_per_magnetic_atom": 0}, {"order": "no moments", "energy_meV_per_magnetic_atom": 1.0}]}, "ground_state": {"method": "r²SCAN", "program": "dft", "energy_above_hull_meV_per_atom": 79}, "notes_on_the_results": {"notes": ["A second start reached a lower form with another magnetic state, so the kind of order isn't decided.", "By their coarse meshes of k-points, the list's energies can be several meV off.", "The polarisation is averaged over about 0.1 eV, and is negative since it favours the minority spin.", "Started from a learned potential's guess instead, DFT relaxes the crystal into another form, with space group Pnma and 28.33 Å³ per atom, which is 18 meV per atom lower, and which the energy above the hull doesn't count. That form is antiferromagnetic, with moments of up to 0.24 μB within atomic spheres.", "The magnetic order is undecided, since the lowest states are too close to rank with confidence. One of them has no moments, and the values are for another. DFT often gives a metal weak moments that the real one lacks, so this one's may not be real.", "No state is clearly lower than this one, of those found from nine collinear starts. The list's distances and energies, per magnetic atom, are from rougher runs with fewer k-points, on the structure relaxed from parallel spins. With the full k-points, and relaxed only where that promised a gain, the best other state, which has no moments, lies 1.2 meV per magnetic atom higher. One rougher run, whose opposed spins are slight within the atomic spheres, ended 1.8 meV per magnetic atom below parallel spins, and isn't counted among the other states. The atoms that count as magnetic here are half of the Y."]}}